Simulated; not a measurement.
{"formula": "YCrF5", "space_group": "P2_1/c", "property": "effective masses", "method": {"name": "r²SCAN+U without spin–orbit coupling or phonons, as the bare bands' conductivity masses, averaged over each edge's carriers at 300 K", "program": "The DFT code and BoltzTraP2 26.3.1"}, "notes": ["A carrier's mass is the harmonic mean over directions.", "The distance to the next band is the least at one k-point, among the states within 0.1 eV of the edge.", "A density-of-states mass is that of one band with both spins which would hold as many carriers.", "The moments are held in their order, which a real crystal may have lost at 300 K. Another order, even of nearly the same energy, can halve or double a heavy mass.", "Values are capped at 50 mₑ. A heavier mass is only rough, and the interpolation's noise can make it far too light.", "These masses can depend strongly on the U, and with the same U two codes differed by a quarter in one of our tests. Real carriers in such a crystal may hop as small polarons, which are left out.", "The remaining notes are on the crystal's structure and ground state.", "In our tests on five chlorides and bromides, the gap in r²SCAN with a U was up to 1.5 eV too narrow. We have tested no fluoride, whose gap may be several eV too narrow.", "r²SCAN+U can choose the wrong magnetic order, or give one to a crystal that really has none."], "caution": "Some of these results are doubtful; see the notes after them.", "values": {"electron_mass_mₑ": 4.3, "electron_masses_by_direction_mₑ": {"along a": 2.8, "along b": 3.1, "normal to the ab plane": "over 50"}, "electron_density_of_states_mass_mₑ": 5.0, "effective_density_of_conduction_states_at_300_K_per_cm3": 2.8e+20, "conduction_bottom_at": "Γ", "distance_to_the_next_conduction_band_of_its_spin_eV": 0.0, "distance_to_the_conduction_bottom_of_the_other_spin_eV": 0.18, "hole_mass_mₑ": "over 50", "hole_masses_by_direction_mₑ": {"along b": "over 50", "at 18° from [101]": "over 50", "at 5° from [10−1]": "over 50"}, "hole_density_of_states_mass_mₑ": 15, "effective_density_of_valence_states_at_300_K_per_cm3": 1.5e+21, "valence_top_at": "Γ", "distance_to_the_next_valence_band_of_its_spin_eV": 0.0, "distance_to_the_valence_top_of_the_other_spin_eV": "over 3"}, "structure": {"cell": {"a": 5.675, "b": 10.336, "c": 8.46, "beta": 105.04}, "sites": [["Y", "4e", 0.0722, 0.2406, 0.3591], ["Cr", "4e", 0.4948, 0.5043, 0.7056], ["F", "4e", 0.1072, 0.2023, 0.6166], ["F", "4e", 0.2079, 0.6001, 0.2343], ["F", "4e", 0.2072, 0.6159, 0.6515], ["F", "4e", 0.35, 0.0989, 0.3503], ["F", "4e", 0.3565, 0.1096, 0.9416]], "relaxed_in": "r²SCAN+U (U = 1 eV on Cr)", "starting_structure": "a calculated one from the Alexandria database"}, "ground_state": {"method": "r²SCAN+U", "program": "dft", "energy_above_hull_meV_per_atom": 94, "magnetic_order": "ferromagnetic", "kind_of_order_is_decided_in_this_method": false}, "notes_on_the_results": {"notes": ["Electrons, whose edge lies at Γ: 2.75 mₑ along a, 3.15 along b and 93 normal to the ab plane, with a harmonic mean of 4.33. Their density-of-states mass, that of one band with both spins which would hold as many carriers as all their valleys do, is 4.99 mₑ. At the edge's own wavevector, the next band of its spin lies 0.02 eV higher. Among the states within 0.1 eV of the edge, that vertical distance falls to zero. The other spin's edge lies about 0.18 eV higher.", "Holes, whose edge lies at Γ: 59 mₑ along b, 72 at 18° from [101] and 140 at 5° from [10−1], with a harmonic mean of 79. Their density-of-states mass, that of one band with both spins which would hold as many carriers as all their valleys do, is 15.1 mₑ. At the edge's own wavevector, the next band of its spin lies 0.04 eV lower. Among the states within 0.1 eV of the edge, that vertical distance falls to zero. The other spin's edge lies about 4.11 eV lower.", "HSE06 puts a band edge in another valley, so the masses may differ from these.", "HSE06 puts the conduction bottom in the other spin, so the electrons' masses may differ from these.", "The remaining notes are on the crystal's structure and ground state.", "The lowest calculated mixture of competing phases rests on the fitted energy of Cr, with which that metal's compounds are usually off by 0.1 eV for each of its atoms, and seldom by over 0.3. Alloys and other metal-rich compounds of Cr are left out in r²SCAN+U, and one of them might lower the mixture.", "The magnetic order is undecided, since the lowest states are too close to rank with confidence.", "The gap depends on the order: in r²SCAN+U and on the same k-points, another state, with opposed spins and no net moment, has a gap that is 0.15 eV wider."], "on_the_method": {"known_error": "We have no test on magnets or on bands as narrow as its electrons' and holes', whose masses depend strongly on the functional and the U, and whose real carriers often hop as small polarons."}}, "run_times": {"this_property": ["r²SCAN+U single point with band energies, 5 runs (28 atoms, 90 k-points, spin-polarised): from 43 s (bands at 42 k-points) to 2.4 min (bands at 264 k-points) on 16 vCPUs (AMD EPYC), summing to 8.9 min.", "BoltzTraP2, band interpolation and Boltzmann transport (28 atoms, 12 bands, 530 irreducible k-points): 5 s on 4 vCPUs (AMD EPYC).", "Together these used 2.4 vCPU-hours."]}}